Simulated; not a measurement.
{"step": "Mo(NH)I2* → Mo(NH)I* + I*", "face": "β-Mo₂N(001)", "about": "Part of a network of reactions for the thermal atomic layer deposition of Mo2N on itself. The slab was cut from the crystal at rev-vdW-DF2's lattice (a = 4.244, c = 7.987 Å), and is 10.3 Å thick, with its lowest 67% of atoms held and Mo and N outermost. In rev-vdW-DF2 it had the lowest surface energy of 12 endings with the film's own formula, of 8 low-index faces that aren't polar, each in its smallest cell. In rev-vdW-DF2's tests of this slab with Cl, CO and an adatom, a finer k-mesh than the energies' moved an energy of adsorption by up to 0.03 eV (1.3%), a wider cell (where the site was the same) by 0.01 eV (0.4%), and more held layers by 0.01 eV (0.6%), where the percentages are of those energies' mean size. In rev-vdW-DF2 3.5% of the bulk crystal's phonon modes are imaginary, down to 125i cm⁻¹, so it may distort, though this slab didn't. By that functional's static energies this ending would take up more N wherever the film is stable, so a lone fragment here binds to a face that would probably be partly covered. Vibrations are taken on a rigid slab, so by the reduced mass the stretch of a bond to one of its N, other than H's, can be a quarter or more too low. The film is taken to be this form of the crystal, though it may grow in another, or be amorphous.", "method": "Plane-wave PAW DFT in our DFT code. rev-vdW-DF2 made the structures and vibrations, from starts that learned potentials proposed, and r²SCAN+rVV10, optB88-vdW and RPBE are single points on those structures. optB88-vdW is close kin to rev-vdW-DF2, so their agreement shows little, and RPBE has no dispersion, so it binds large fragments too weakly. A star marks what is adsorbed. Each fragment is alone in its cell on a clean face, where a film that grows is crowded and rough. Energies are electronic, with no zero-point energy unless they say so. The slab is Mo72N36, with its lowest 72 atoms held, in a cell of 1.08 nm² by 25 Å, with a dipole correction. Its k-mesh is 2×2 shifted for structures and 3×3 shifted for energies, which are extrapolated from a Gaussian smearing of 0.2 eV. Each energy had a search for lower electronic states. rev-vdW-DF2's also tested for a magnet, and the other methods have spin only where it found one. Wavenumbers are with the slab held still, so by the reduced mass the stretch of a bond to one of its atoms is too low, by up to about half where that atom is much the lighter. Reactants and products are each at their lowest found, and apart, from runs that aren't among those timed here. Atoms count as bonded within 1.22 times the sum of their covalent radii plus 0.1 Å, and hollows of different stacking aren't told apart.", "search": "The learned potential PET-MAD began 18 scans and 40 guesses with the bonds half made, and refined the lowest, which it also tried at 24 other places. Another learned potential climbed from 32 copies of the lowest tops. DFT tried 4 of the lowest paths, and a lower one may exist. Moves between sites and conformers are taken to be faster than the step. One calculator jumped between all these structures, which is the likely cause of any warning on its trajectory's energy.", "known_errors": ["Against 15 barriers of small molecules on Ru, Rh, Ir and NiAl, derived from measurements (three are those of functionals that match molecular beams, one of them RPBE), the mean absolute error was 0.41 eV (46% of the mean size) in rev-vdW-DF2, 0.50 (55%) in r²SCAN+rVV10, 0.35 (39%) in optB88-vdW and 0.16 (18%) in RPBE. On average rev-vdW-DF2 put the 7 from the gas 0.56 eV (77%) too low, the 5 splittings on the surface 0.29 eV (31%) too low and the 3 recombinations 0.28 eV (22%) too high. In rev-vdW-DF2, 29 differences between them of over 0.2 eV (0.87 on average) were 58% off, and 86% had the right sign. So rev-vdW-DF2 missed our pass mark (0.2 eV and 25%, with differences under 50% off and 85% right in sign). RPBE met it. Trends between faces are barely tested. No measured case had a halogen, a precursor or a large ligand, or was on Mo or a silicide.", "In all 26 whole reactions that were checked against tabulated enthalpies (of metal halides, carbonyls and RuO₄), all four methods put the way from the gaseous precursor to the film too far uphill, by a mean 1.6 to 1.9 eV a molecule (47% to 57% of the mean size). Their spread doesn't show this error, and how it's shared among the steps is unknown.", "A random 162 steps were searched again on PET-MAD alone, about three times as hard and from another seed. In rev-vdW-DF2 its top was over 0.1 eV lower (about 14% of a typical barrier) in 24, and that much higher in 11. Only 10 of the lower ones were converged saddles that lead to the products, and those were at most 0.5 eV lower.", "As a test of the program alone, VASP made r²SCAN+rVV10 single points on the same structures for 1099 steps of smaller fragments without spin. Its barriers differed from our DFT code's by a mean 0.004 eV (0.6% of their mean size), and by at most 0.03."], "outcome": "The top is a saddle that was converged on DFT's forces, with a negative curvature along its mode. DFT relaxations from its two sides gave the structures before and after it. Those could stop at 0.05 eV/Å, so either may be a shelf and no true minimum.", "top_above_the_reactants_eV": {"rev-vdW-DF2": 0.04, "r²SCAN+rVV10": 0.06, "optB88-vdW": 0.06, "RPBE": 0.07, "range": "0.03 eV, of values near zero (0.02 eV without RPBE)"}, "reaction_energy_eV": {"rev-vdW-DF2": -0.58, "r²SCAN+rVV10": -0.48, "optB88-vdW": -0.47, "RPBE": -0.51, "range": "0.11 eV, 22% of their mean size (0.11 eV without RPBE)", "signs": "agree"}, "rates": {"about": "By transition-state theory, at kT/h over the highest in free energy of the top and the two sides, with no tunnelling, diffusion or count of equivalent paths. Where two fragments meet, a constant is per site, and is to be multiplied by both coverages. The adsorbate's atoms vibrate harmonically on a rigid slab, with imaginary modes and those under 50 cm⁻¹ raised to that, which understates the entropy of what is loosely bound.", "°C": [200, 300, 400], "forward": {"rev-vdW-DF2_zero_point_change_to_the_top_eV": -0.01, "rev-vdW-DF2_prefactor_over_the_top_at_300_°C_per_s": "2.2e+12", "log10_rate_constant_per_s": {"rev-vdW-DF2": [12.0, 12.1, 12.1], "r²SCAN+rVV10": [11.7, 11.9, 11.9], "optB88-vdW": [11.8, 11.9, 12.0], "RPBE": [11.6, 11.8, 11.8], "range": [0.4, 0.3, 0.3], "range_without_RPBE": [0.3, 0.2, 0.2]}}, "backward": {"rev-vdW-DF2_zero_point_change_to_the_top_eV": 0.0, "rev-vdW-DF2_prefactor_over_the_top_at_300_°C_per_s": "1.6e+12", "log10_rate_constant_per_s": {"rev-vdW-DF2": [5.6, 6.8, 7.6], "r²SCAN+rVV10": [6.4, 7.5, 8.2], "optB88-vdW": [6.6, 7.6, 8.3], "RPBE": [6.0, 7.0, 7.8], "range": [1.0, 0.8, 0.7], "range_without_RPBE": [1.0, 0.8, 0.7]}}}, "in_rev-vdW-DF2": {"apart": {"Mo(NH)I2*": "Mo to 3 Mo; I to 2 Mo (×2); N to 1 Mo", "Mo(NH)I*": "Mo to 4 Mo; I to 1 Mo; N to 1 Mo", "I*": "I to 4 Mo"}, "along_the_path": {"before": {"eV_against_the_top_on_the_structures_mesh": -0.02, "parting_Mo1–I2_Å": 2.94, "bonded": "Mo to 3 Mo; I to 2 Mo (×2); N to 1 Mo"}, "top": {"eV_against_the_top_on_the_structures_mesh": 0.0, "parting_Mo1–I2_Å": 3.07, "bonded": "Mo to 3 Mo; I to 2 Mo (×2); N to 1 Mo"}, "after": {"eV_against_the_top_on_the_structures_mesh": -0.3, "parting_Mo1–I2_Å": 4.18, "bonded": "Mo to 4 Mo; I to 4 Mo; I to 1 Mo; N to 1 Mo"}}, "at_the_top": {"bonds_to_the_slab_Å": {"Mo1–Mo(s)": [2.32, 2.83, 2.98], "I2–Mo(s)": [2.95, 3.05], "I3–Mo(s)": [2.82, 3.33], "N4–Mo(s)": [2.04]}, "own_bonds_Å": {"Mo1–I2": 3.07, "Mo1–I3": 2.91, "Mo1–N4": 1.9, "N4–H5": 1.03}, "bader_charge_e": -0.97, "bader_charges_e": {"Mo1": 0.74, "I2": -0.44, "I3": -0.44, "N4": -1.19, "H5": 0.37}, "work_function_eV": {"clean": 4.15, "with_it": 3.98}, "d_band_centre_of_the_bonded_atoms_when_clean_eV": -0.31, "largest_move_of_a_slab_atom_Å": 0.32, "wavenumbers_cm-1": "14i 30 51 60 78 106 109 138 194 224 461 478 650 764 3352", "structure_Å": "Mo1 0.00 0.00 1.68; I2 2.33 1.94 2.17; I3 1.82 -2.17 2.36; N4 -1.75 0.71 1.84; H5 -2.38 0.62 2.64; Mo(s) 0.76 1.00 -0.27; Mo(s) 0.69 -1.98 -0.22; Mo(s) -2.16 0.95 -0.15; Mo(s) 3.83 1.14 -0.24; Mo(s) 3.76 -1.95 -0.34"}}, "doubts": ["Some of these results are doubtful; see the notes after them."], "notes_on_the_results": {"doubts": ["Mo(NH)I2* had the program's warning on its electronic state: density in vacuum.", "Mo(NH)I* had the program's warning on its electronic state: density in vacuum.", "The top had the program's warning on its electronic state: density in vacuum."]}, "run_times": ["a search for a fragment's poses with the learned potential PET-MAD (113 atoms): 806 s on 16 vCPUs (AMD EPYC).", "a search for a step's saddles with the learned potential PET-MAD (113 atoms): 1,108 s on 16 vCPUs (Intel Xeon).", "rev-vdW-DF2 search for a saddle and its ends in our DFT code, with the learned potential PET-MAD choosing the steps, 2 runs (113 atoms): 1,599 to 2,699 s each on 16 vCPUs (AMD EPYC, Intel Xeon).", "rev-vdW-DF2 relaxation of a slab in our DFT code (108 atoms): 56 s on 16 vCPUs (AMD EPYC).", "rev-vdW-DF2 single point on a slab in our DFT code, with a search for lower electronic states, 3 runs (108 to 113 atoms): 35 to 666 s each on 16 vCPUs (AMD EPYC, Intel Xeon).", "r²SCAN+rVV10 single point on a slab in our DFT code, with a search for lower electronic states, 2 runs (108 to 113 atoms): 332 to 709 s each on 16 vCPUs (Intel Xeon).", "optB88-vdW single point on a slab in our DFT code, with a search for lower electronic states, 2 runs (108 to 113 atoms): 129 to 247 s each on 16 vCPUs (AMD EPYC, Intel Xeon).", "RPBE single point on a slab in our DFT code, with a search for lower electronic states, 2 runs (108 to 113 atoms): 56 to 180 s each on 16 vCPUs (AMD EPYC, Intel Xeon).", "searches for saddles and their ends with a learned potential, and not DFT (113 atoms): 18 s on one shared H100.", "rev-vdW-DF2 force constants of an adsorbate by finite differences in our DFT code (113 atoms): 743 s on 16 vCPUs (Intel Xeon)."]}